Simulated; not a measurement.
{"formula": "SrCu2ZnAl", "space_group": "Imm2", "property": "Bader charges", "method": {"name": "r²SCAN, with Bader's analysis of the density", "program": "our DFT code", "known_error": "In our tests on over 100 crystals, our DFT code's and VASP's mean charges of an element differed by 0.01 e in the median, and by about 0.3 e at most, in perchlorates, where our DFT code's match a calculation with all the electrons."}, "notes": ["Sites are numbered by element in the order of the structure's list, and are given only where an element's atoms differ by 0.05 e or more.", "A Bader charge is not an oxidation state: in a salt it's usually smaller, and in an alloy it also counts how the atoms share the space.", "Our own script averages the atoms' charges, and gives any maximum of the density on a bond between two like atoms of a non-metal or metalloid to those atoms.", "Electrons between the atoms, as in an electride, count as an atom's unless the density has a maximum there."], "values": {"mean_charges_e": {"Sr": 1.36, "Cu": -0.74, "Zn": -0.76, "Al": 0.89}, "charges_of_unlike_sites_e": {"Cu1": -1.1, "Cu2": -0.38}, "mean_basin_volumes_Å3": {"Sr": 18.6, "Cu": 20.0, "Zn": 21.9, "Al": 14.2}}, "structure": {"cell": {"a": 4.1, "b": 4.282, "c": 10.781}, "sites": [["Sr", "2a", 0, 0, 0], ["Cu", "2a", 0, 0, 0.3809], ["Cu", "2b", 0, 0.5, 0.2565], ["Zn", "2a", 0, 0, 0.6215], ["Al", "2b", 0, 0.5, 0.7556]], "relaxed_in": "r²SCAN", "starting_structure": "a calculated one from the Alexandria database"}, "ground_state": {"method": "r²SCAN", "program": "our DFT code", "energy_above_hull_meV_per_atom": 116, "magnetic_order": "none"}, "run_times": {"this_property": ["Our DFT code, r²SCAN single point with Bader charges (5 atoms, 960 k-points): 22 s on 4 vCPUs (AMD EPYC)."]}}